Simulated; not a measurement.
{"formula": "CePtIn", "space_group": "P-62m", "property": "magnetic ground state among collinear orders", "method": {"name": "r²SCAN", "program": "dft", "known_error": "On compounds of Ce, Yb and the actinides in our tests, it told rightly whether a magnet has a net moment or is an antiferromagnet in 29 of 41, and gave moments to 30 of 43 that have no magnetic order."}, "notes": ["The moments are spins alone, and a site's is that within a sphere whose radius is about 0.4 of its atom's shortest bond.", "The values with spin–orbit coupling rest on a further run, with no atom moved and the spins started along c. All the others leave it out. A small change in Ce's spin doesn't show that the coupling matters little.", "The polarisation is averaged over about 0.1 eV.", "r²SCAN leaves the 4f electron of trivalent Ce at the Fermi level, which can make an insulator a metal. A partly filled 4f shell has several states in r²SCAN, and a calculation can end in one that is up to 0.1 eV per atom above the lowest.", "r²SCAN can give a metal moments that are too large, or that the real one lacks, and can choose the wrong order.", "The moment on Ce is the spin alone, without the orbital moment, which opposes the spin and is usually larger."], "caution": "Some of these results are doubtful; see the notes after them.", "structure": {"cell": {"a": 7.715, "c": 4.045}, "sites": [["Ce", "3f", 0.4131, 0, 0], ["Pt", "1a", 0, 0, 0], ["Pt", "2d", "1/3", "2/3", 0.5], ["In", "3g", 0.7497, 0, 0.5]], "relaxed_in": "r²SCAN", "starting_structure": "a calculated one from the Materials Project"}, "values": {"magnetic_order": "ferromagnetic", "kind_of_order_is_decided_in_this_method": false, "net_moment_μB_per_formula_unit": 0.99, "magnetisation_T": 0.17, "site_moments_μB": {"Ce": 0.9}, "spin_polarisation_at_fermi_level_percent": 45, "with_spin_orbit": {"sizes_of_spin_moments_μB": {"Ce": 0.85}, "net_spin_moment_μB_per_formula_unit": 0.92}, "without_it_on_the_same_k_points": {"sizes_of_spin_moments_μB": {"Ce": 0.9}, "net_spin_moment_μB_per_formula_unit": 0.98}, "list_of_orders": [{"order": "spins opposed in all of the Ce–Ce pairs at 4.01 Å, none at 4.03 Å and none at 5.50 Å", "energy_meV_per_magnetic_atom": -0.7}, {"order": "parallel spins", "energy_meV_per_magnetic_atom": 0}, {"order": "spins opposed in none of the Ce–Ce pairs at 4.01 Å, 2/3 at 4.03 Å and none at 5.50 Å", "energy_meV_per_magnetic_atom": 2.1}, {"order": "spins opposed in none of the Ce–Ce pairs at 4.01 Å, 1/3 at 4.03 Å and 2/3 at 5.50 Å", "energy_meV_per_magnetic_atom": 6.9}]}, "measured": ["Measurements find no magnetic order, down to 0.05 K (quoted by Ragel et al., Journal of Physics: Condensed Matter, 2009)."], "ground_state": {"method": "r²SCAN", "program": "dft", "energy_above_hull_meV_per_atom": 0}, "notes_on_the_results": {"notes": ["By their coarse meshes of k-points, the list's energies can be several meV off.", "Learned potentials relaxed some other structures of this formula and put them higher, and DFT didn't calculate them, so one may still be lower.", "The magnetic order is undecided, since the lowest states are too close to rank with confidence. One of them has opposed spins and no net moment, and the values are for another.", "This is the lowest state found from eight collinear starts. The list's distances and energies, per Ce, are from rougher runs with fewer k-points, on the structure relaxed from parallel spins. With the two compared states relaxed and with the full k-points, the best other state lies 0.2 meV per Ce higher. The list leaves out further states, from +13.4 up."]}}